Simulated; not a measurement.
{"formula": "VBO3", "space_group": "P2_1/m", "property": "band gap and magnetic moments under pressure", "method": {"name": "r²SCAN+U (U = 1 eV on V), from cells of slightly less and more volume with the shape and atoms relaxed, at 0 K", "program": "dft", "known_error": "In our tests of r²SCAN on nine mostly stiff crystals without moments, the gap's dE/d ln V was on average 1.0 eV from the measured one and its dE/dP 7 meV per GPa, though a soft crystal's error per GPa can be many times that, and those tests say nothing of a magnet's slopes."}, "notes": ["The remaining notes are on the crystal's structure and ground state.", "In our tests on oxides, the gap in r²SCAN with a U missed measured ones by 0.5 eV on average, and was about as often too wide as too narrow.", "r²SCAN+U can choose the wrong magnetic order, or give one to a crystal that really has none.", "With a U, an order of the d orbitals can distort a crystal far more than it really does."], "values": {"gap_slope_with_pressure_meV_per_GPa": -6.4, "gap_slope_with_log_volume_eV": 1.09, "least_direct_gap_slope_with_log_volume_eV": 1.09, "log_moment_slope_with_log_volume": 0.25, "hydrostatic_bulk_modulus_GPa": 172}, "structure": {"cell": {"a": 3.131, "b": 7.257, "c": 4.397, "beta": 108.57}, "sites": [["V", "2a", 0, 0, 0], ["B", "2e", 0.2757, 0.25, 0.562], ["O", "2e", 0.1075, 0.25, 0.2352], ["O", "4f", 0.3612, 0.0885, 0.735]], "relaxed_in": "r²SCAN+U (U = 1 eV on V)", "starting_structure": "a calculated one from the Alexandria database"}, "ground_state": {"method": "r²SCAN+U", "program": "dft", "energy_above_hull_meV_per_atom": 45, "band_gap_eV": 1.49, "magnetic_order": "ferromagnetic"}, "notes_on_the_results": {"notes": ["With 2% less and more volume (steps of 0.02 in ln V), and the shape and atoms relaxed, in the same magnetic order, the pressure changes by +3.60 and −3.29 GPa, which is a bulk modulus of 172 GPa. Each 1% of volume changes a by 0.45%, b by 0.32% and c by 0.27%, and the angles too.", "The r²SCAN+U gap changes by −23 meV when squeezed and by +21 meV when stretched, so dE/d ln V is 1.09 eV and dE/dP is −6.4 meV per GPa.", "The least direct gap changes by −22 meV when squeezed and by +22 meV when stretched, so its dE/d ln V is 1.09 eV and its dE/dP is −6.4 meV per GPa.", "The integral of the spin density's size, which is 0.42 μB per atom, changes by −0.47% when squeezed and by +0.52% when stretched, so d ln m/d ln V is 0.25. The net moment doesn't change.", "The remaining notes are on the crystal's structure and ground state.", "The crystal's relaxation began in space group Cmcm with 10 atoms in the primitive cell, and didn't keep that symmetry.", "The crystal lies 45 meV per atom above another structure of this formula, a measured one (COD 7209472) in space group R-3c."]}, "run_times": {"this_property": ["r²SCAN+U relaxation in a fixed cell, 7 runs (10 atoms, 420 k-points, spin-polarised): from 17 s (5 steps) to 53 s (6 steps) on 16 vCPUs, summing to 3.5 min.", "r²SCAN+U single point with band energies, 3 runs (10 atoms, 420 k-points, spin-polarised): from 9 s to 22 s (both of those: bands at 114 k-points) on 16 vCPUs, summing to 41 s.", "Together these used 67 vCPU-minutes."]}}